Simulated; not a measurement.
{"formula": "LuAuAl", "space_group": "P-62m", "property": "optical response and colour of a metal", "method": {"name": "r²SCAN", "program": "dft", "known_error": "In our tests on 21 metals, its reflectance near 633 nm missed the measured one by 4 percentage points in the median, but by 19 to 28 in copper, TiN and AuAl₂, and in an earlier test by 38 in VN."}, "notes": ["The spectrum is that of independent particles, without local fields or spin–orbit coupling. The free electrons' damping isn't calculated, but taken as 0.1 eV. The transitions between bands are smeared by 0.1 eV, and their lifetimes, which would smooth peaks and dips, are left out.", "A reflectance is a flat surface's at normal incidence, and the colour is that of its mirror reflection in daylight. They and ε are means over polarisations. The film is free-standing and has that mean ε, and the sunlight is AM1.5G. The sphere is far smaller than the wavelength, and a value for a range is a mean over photon energy. The dip is the lowest clear local minimum from 390 to 750 nm, and its place is only rough.", "r²SCAN puts the filled d bands of Au too high, so any transitions from them begin too low, in a true metal by some tenths of an eV.", "The lowest plasmon is taken as the first energy at which ε₁ rises through zero with an ε₂ under 2, or under 5 if that zero is sharp. The strongest peak of energy loss can lie far higher. Over 8 eV ε₁ often grazes zero, so the plasmon can be many eV wide, and another zero could have counted. Its energy hasn't been tested against measurement."], "structure": {"cell": {"a": 7.129, "c": 4.048}, "sites": [["Lu", "3f", 0.4144, 0, 0], ["Au", "1a", 0, 0, 0], ["Au", "2d", "1/3", "2/3", 0.5], ["Al", "3g", 0.7577, 0, 0.5]], "relaxed_in": "r²SCAN", "starting_structure": "a calculated one from the Materials Project"}, "values": {"unscreened_plasma_energy_of_free_electrons_eV": 4.03, "least_unscreened_plasma_energy_over_polarisations_eV": 3.43, "polarisation_of_plasmon_and_onset": "along c", "lowest_plasmon_eV": 14.97, "interband_onset_eV": null, "reflectance_percent": {"450 nm": 47, "550 nm": 55, "633 nm": 56, "650 nm": 57}, "permittivity_at_633_nm": {"ε1": -2.1, "ε2": 21}, "dip_in_reflectance": {"wavelength_nm": 460, "reflectance_percent": 47}, "interband_ε2": {"0.5 eV": 22, "0.75 eV": 24, "1 eV": 25, "1.25 eV": 30, "1.5 eV": 29, "2 eV": 20, "3 eV": 14, "5 eV": 7.1}, "plasmonic_quality_−ε1/ε2_at_633_nm": 0.1, "colour_CIELAB": {"L*": 79, "a*": -1, "b*": 7, "C*": 7}, "sunlight_absorbed_by_an_opaque_piece_percent": 43, "daylight_through_a_10_nm_film_percent": 24, "width_of_hyperbolic_range_eV": 0.0, "absorption_of_a_small_sphere_in_water_um2_per_um3": {"400 to 700 nm": 16, "700 to 1350 nm": 4.8}, "mean_interband_ε2_from_800_to_2500_nm": 26}, "ground_state": {"method": "r²SCAN", "program": "dft", "energy_above_hull_meV_per_atom": 0, "magnetic_order": "none"}, "notes_on_the_results": {"notes": ["The free electrons' plasma energy is 4.03 eV (3.4 across c and 5.0 along c). The plasmon is given for light polarised along c, where the crystal conducts best. That polarisation's ε₁ first rises through zero at 1.16 eV, but with an ε₂ of 18 that is too damped to count as a plasmon. The lowest zero that is sharp, or has little loss, is the plasmon at 14.97 eV.", "Up to 8 eV, the mean ε₂ of the transitions between bands has a local peak of 31 at 1.2 eV. For light polarised along c, the ε₂ of the transitions between bands is already over 1 at 0.3 eV, the lowest energy that is looked at, so no onset is given. A clear window, in which it stays under 1 just above the plasmon, is looked for only where the plasmon lies under 5 eV.", "At 633 nm, depending on the polarisation, it reflects 55% across c and 58% along c, a contrast of 2 points by the unrounded values.", "The absorption of a small sphere of it in water has no strong, clear peak between 0.5 and 5 eV, but rises to 70 μm² per μm³ by 5 eV. The sphere's plasmon needs ε₁ near −3.5 and a small ε₂.", "From 4.08 eV to 4.62 eV, ε₁ is negative for one polarisation and positive for another, and that is the widest of several such stretches. But to count as hyperbolic it has to be larger in size than ε₂ in both, and no such range is 0.05 eV wide. Within that stretch it comes nearest at 4.28 eV, where ε is −2.4 + 8.1i across c and 1.8 + 8.2i along c."]}, "run_times": {"this_property": ["r²SCAN single point with independent-particle optics (9 atoms, 396 k-points, 67 empty bands): 41 min on 4 vCPUs (AMD EPYC)."]}}